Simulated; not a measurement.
{"formula": "RaSbO2I", "space_group": "Cmcm", "property": "relaxed structure and formation energy", "method": {"name": "r²SCAN+rVV10", "program": "our DFT code", "known_error": "On compounds with a large volume per atom in our tests, it missed measured formation enthalpies by 0.06 eV per atom and volumes by 1.7% on average."}, "notes": ["A learned potential took the relaxation's first steps, and DFT finished it. No distortion of lower symmetry was looked for, except any that an order of spins or orbitals brings, so the crystal may be unstable against one.", "The values with spin–orbit coupling rest on a further run, with no atom moved. All the others leave it out. In our tests on six compounds, our DFT code and VASP differed by 0.01 eV per atom on average in the coupling's effect on the formation energy.", "The hull is built from a list of measured and predicted phases of these elements, in the same method. Most of those were relaxed by a learned potential and then loosely by DFT, which in a few left the potential's cell as it was.", "The formation energy is relative to bcc Ra, rhombohedral Sb, O₂ molecules and solid I₂.", "Our list of phases has no other structure of this formula, so none was compared.", "Nearly all the compounds of Ra from which the hull is built are copies of like elements' compounds, so a missing competing phase is likelier than usual.", "Radium has no stable isotope, so this crystal is radioactive.", "The gap in r²SCAN+rVV10 is typically 20 to 30% too narrow, by our tests."], "values": {"formation_energy_eV_per_atom": -2.047, "energy_above_hull_meV_per_atom": 0, "cohesive_energy_eV_per_atom": 4.37, "band_gap_eV": 2.78, "gap_is_direct": false, "least_direct_gap_eV": 2.83, "density_g_per_cm3": 6.55, "volume_Å3_per_atom": 25.71, "magnetic_order": "none", "formation_energy_with_spin_orbit_eV_per_atom": -2.035, "band_gap_with_spin_orbit_eV": 2.76, "least_direct_gap_with_spin_orbit_eV": 2.81, "dimensions_of_bonding": 3, "is_polar": false, "nearest_neighbours_Å": {"Sb–O": 2.1, "Ra–O": 2.8, "Ra–I": 3.54}, "neighbours": {"Ra": "4 O at 2.80 Å and 4 I (2 at 3.54 and 2 at 3.68 Å) [RaO₄I₄ square antiprism]", "Sb": "4 O at 2.10 Å [SbO₄, all to one side, with angles of 75, 84 and 130°]", "O": "2 Sb at 2.10 Å (105° apart) and 2 Ra at 2.80 Å", "I": "4 Ra (2 at 3.54 and 2 at 3.68 Å)"}, "shortest_distances_of_other_pairs_Å": {"Sb–Sb": 3.34, "Ra–Sb": 3.97}, "lowest_mixture_of_other_formulas": [{"formula": "RaSb2O6", "space_group": "P-31m", "share_of_atoms": 0.386, "formation_energy_eV_per_atom": -2.097, "structure_is_by_analogy": true}, {"formula": "RaI2", "space_group": "Pnma", "share_of_atoms": 0.3, "formation_energy_eV_per_atom": -2.064, "structure_is_by_analogy": true}, {"formula": "Ra2Sb2O5", "space_group": "Pnma", "share_of_atoms": 0.257, "formation_energy_eV_per_atom": -2.238, "structure_is_by_analogy": true}, {"formula": "Sb", "share_of_atoms": 0.057}], "energy_above_that_mixture_meV_per_atom": -43}, "structure": {"cell": {"a": 6.143, "b": 14.817, "c": 5.649}, "sites": [["Ra", "4c", 0, 0.1095, 0.25], ["Sb", "4c", 0, 0.4401, 0.25], ["O", "8e", 0.2916, 0, 0], ["I", "4c", 0, 0.7461, 0.25]], "relaxed_in": "r²SCAN+rVV10", "before_relaxation": {"source": "a guess, made by putting other elements into another crystal's structure, with its cell estimated from like compounds, by learned potentials and a fit to DFT's volumes", "space_group": "Cmcm", "cell": {"a": 6.251, "b": 14.911, "c": 5.695}, "sites": [["Ra", "4c", 0, 0.1044, 0.25], ["Sb", "4c", 0, 0.4397, 0.25], ["O", "8e", 0.2939, 0, 0], ["I", "4c", 0, 0.7482, 0.25]]}}, "notes_on_the_results": {"notes": ["Through its 4 O and 4 I, Ra shares edges with 6 Ra and 2 Sb, and corners with 4 Ra and 4 Sb. Through its 4 O, Sb shares edges with 2 Ra and 2 Sb, and corners with 4 Ra.", "The relaxed crystal is itself among the listed phases, one built by analogy with a form of BaSbO₂I.", "No moments survive from a start with parallel spins.", "The band gap is indirect, from a point near k = (0.48, 0, 0) to a point near k = (0.32, 0, 0). At their nearest, the two edges' k-points lie 0.17 Å⁻¹ apart. The least direct gap lies at a point near k = (0.38, 0.06, 0). Here k is in the reciprocal axes of the conventional cell."]}, "run_times": {"relaxation_and_ground_state": ["The learned potential PET-MAD, first guess at the structure, which DFT may not use (10 atoms): 12 s on 4 vCPUs (AMD EPYC).", "Our DFT code, r²SCAN+rVV10 single point, 3 runs (10 atoms): from 29 s (24 k-points) to 75 s (36 k-points, spin-polarised) on 4 vCPUs (Intel Xeon), summing to 2.6 min.", "Our DFT code, r²SCAN+rVV10 relaxation (10 atoms, 36 k-points, 8 steps): 3.4 min on 4 vCPUs (Intel Xeon).", "Our DFT code, r²SCAN+rVV10 single point with band energies (10 atoms, 36 k-points, bands at 64 k-points): 6 s on 16 vCPUs (AMD EPYC).", "Our DFT code, r²SCAN+rVV10 single point with band energies, 2 runs (10 atoms, 36 k-points): 42 s (bands at 28 k-points) and 43 s (bands at 20 k-points) on 4 vCPUs (Intel Xeon).", "Our DFT code, r²SCAN+rVV10+SOC single point with band energies (10 atoms, 24 k-points, bands at 13 k-points): 56 s on 16 vCPUs (Intel Xeon).", "Together these used 47 vCPU-minutes."]}}